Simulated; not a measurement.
{"formula": "BaLa2MnN4", "space_group": "Cmcm", "property": "plasma frequency and Fermi velocity", "method": {"name": "r²SCAN", "program": "The DFT code and BoltzTraP2 26.3.1", "known_error": "In our tests on 28 metals, its plasma frequencies missed the measured ones by 13% in the median and were mostly too high, most of all in the magnets Fe and FeSn, at 1.7 and 2.6 times the measured."}, "notes": ["BoltzTraP2 interpolated the bands from 363 irreducible k-points. The sums over the Fermi surface are at 300 K, without spin–orbit coupling. The plasma frequency is Drude's, unscreened. All electrons are taken to have one mean free path λ, which isn't calculated. Correlations that make electrons heavier are left out.", "These are the figures of the magnetic order that is given, and can change much with that order.", "The remaining notes are on the crystal's structure and ground state.", "r²SCAN can give a metal moments that are too large, or that the real one lacks, and can choose the wrong order."], "caution": "Some of these results are doubtful; see the notes after them.", "structure": {"cell": {"a": 3.649, "b": 12.62, "c": 12.32}, "sites": [["Ba", "4c", 0, 0.1001, 0.25], ["La", "8f", 0, 0.3693, 0.0422], ["Mn", "4c", 0, 0.819, 0.25], ["N", "4a", 0, 0, 0], ["N", "4c", 0, 0.3815, 0.25], ["N", "8f", 0, 0.2601, 0.6291]], "relaxed_in": "r²SCAN", "starting_structure": "a calculated one from the Alexandria database"}, "values": {"plasma_frequency_eV": 1.7, "rms_fermi_velocity_1e5_m_per_s": 4.04, "resistivity_times_mean_free_path_1e-16_ohm_m2": 72.1, "lowest_plasma_frequency_eV": 0.46, "highest_plasma_frequency_eV": 2.85, "resistivity_times_mean_free_path_along_best_axis_1e-16_ohm_m2": 26.1, "resistivity_times_mean_free_path_along_worst_axis_1e-16_ohm_m2": 768}, "ground_state": {"method": "r²SCAN", "program": "dft", "energy_above_hull_meV_per_atom": 52, "magnetic_order": "antiferromagnetic"}, "notes_on_the_results": {"notes": ["The plasma frequency is 2.85 eV along a, 0.54 along c and 0.46 along b, with a root mean square of 1.70. On their own k-mesh, these sums have 0.12 states per eV and atom at the Fermi level.", "The resistivity times λ is 26.1 × 10⁻¹⁶ Ω m² along a, 505 along c and 768 along b, with a harmonic mean of 72.1.", "Its free electrons move almost only along one direction. Such a metal often opens a gap by a Peierls distortion, which needs a larger cell or less symmetry than the relaxation allows.", "The remaining notes are on the crystal's structure and ground state.", "Without a U, r²SCAN may turn an insulating nitride with moments into a metal: in our tests HSE06 opened a gap of over 0.3 eV in 12 of 40 such metals."]}, "run_times": {"this_property": ["r²SCAN single point with band energies, 5 runs (16 atoms, 324 k-points, spin-polarised): from 49 s (bands at 68 k-points) to 2.4 min (bands at 320 k-points) on 16 vCPUs (AMD EPYC), summing to 7.5 min.", "BoltzTraP2, band interpolation and Boltzmann transport, 3 runs (16 atoms): from 3 s (4 bands, 68 irreducible k-points) to 5 s (4 bands, 363 irreducible k-points) on 4 vCPUs (Intel Xeon), summing to 11 s.", "Together these used 2.0 vCPU-hours."]}}